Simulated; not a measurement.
{"fragment": "(CH3)3CNH2", "formula": "C4H11N", "covered_by": "(Cp)*, 3 in the cell, or 1.9 a nm²", "abbreviations": {"Cp": "cyclopentadienyl, C5H5"}, "face": "Rh(111)", "about": "Part of a network of reactions for the thermal atomic layer deposition of Rh on itself. The slab was cut from the crystal at rev-vdW-DF2's lattice (a = 3.811 Å), and is 6.6 Å thick, with its lowest 50% of atoms held. In rev-vdW-DF2's tests of this slab with Cl, CO and an adatom, a finer k-mesh than the energies' moved an energy of adsorption by up to 0.01 eV (0.6%), a wider cell (where the site was the same) by 0.04 eV (2.1%), and more held layers by 0.06 eV (3.0%), where the percentages are of those energies' mean size. The clean slab has no moment in rev-vdW-DF2, but r²SCAN+rVV10 has a magnetic state that is 3 meV an atom lower, which isn't used.", "method": "Plane-wave PAW DFT in our DFT code. rev-vdW-DF2 made the structures and vibrations, from starts that learned potentials proposed, and r²SCAN+rVV10, optB88-vdW and RPBE are single points on those structures. optB88-vdW is close kin to rev-vdW-DF2, so their agreement shows little. RPBE has no dispersion, so it binds large fragments too weakly, to the slab and to each other. A star marks what is adsorbed. Energies are electronic, with no zero-point energy unless they say so. PET-MAD ran with D3 dispersion. The slab is Rh100, with its lowest 50 atoms held, in a cell of 1.57 nm² by 25 Å, with a dipole correction. Its k-mesh is 2×2 shifted for structures and 3×3 for energies, which are extrapolated from a Gaussian smearing of 0.2 eV. Each energy had a search for lower electronic states. rev-vdW-DF2's also tested for a magnet, and the other methods have spin only where it found one. In a bond or a structure the slab's atoms are marked (s) and the layer's (l), and z is from the slab's highest atom under the layer alone. Atoms count as bonded within 1.22 times the sum of their covalent radii plus 0.1 Å, and hollows of different stacking aren't told apart. Wavenumbers are with the slab held still, so by the reduced mass the stretch of a bond to one of its atoms is too low, by up to about half where that atom is much the lighter. The layer is held still too, so the stretch of a heavy atom's bond to one of its light atoms can be several times too low. The layer's copies are spectators, and whatever the equation names is added to them. Every structure has that same count, which stay whole on the slab but are arranged anew, and its energy is taken against the layer alone, as its own search arranged it, which needn't be the lowest way. What is added can squeeze the spectators into the rest of a small cell, which can cost more than on a wide face at this coverage. Only a metal atom that is added, bare or in a complex, may bond to spectators, and not if one of its ligands is their like. Any other bond to one counts as another species, and so as another step. Whether such a layer would form, or last at a process's temperature, isn't tested here.", "the_layer_alone_in_rev-vdW-DF2": {"copies_by_their_bonds": {"C to 1 Rh (×5)": 3}}, "known_errors": ["Against 9 binding energies of H, O and small molecules on Ru, Rh and Ir, derived from measurements, the mean absolute error was 0.33 eV (29% of the mean size) in rev-vdW-DF2, 0.49 (43%) in r²SCAN+rVV10, 0.33 (29%) in optB88-vdW and 0.29 (25%) in RPBE. In rev-vdW-DF2, all of them were too strong. RPBE's error is mostly that of NH₃ and two alkanes, which it binds too weakly or not at all. In rev-vdW-DF2, 7 differences between them of over 0.2 eV (0.61 on average) were 25% off, and 100% had the right sign. So rev-vdW-DF2 missed our pass mark (0.2 eV and 25%, with differences under 50% off and 85% right in sign). Trends between faces are barely tested. No measured case had a halogen, a precursor or a large ligand, or was on Mo or a compound.", "That check is of clean faces. Among spectators only two values were checked, water's binding among O on Ru and CO's barrier to burning among O on Rh (with 0.44 of a layer, against the measured 0.5), and the mean absolute error was 0.18 eV (20% of the mean size) in rev-vdW-DF2, 0.33 (37%) in r²SCAN+rVV10, 0.18 (21%) in optB88-vdW and 0.27 (30%) in RPBE. These are too few for a pass.", "A lower arrangement may exist. A fragment that is no step's reactant has seldom had such a start.", "Of 161 random states and tops on covered faces, a search twice as long from another seed found one lower by over 0.1 eV for 29 (18%), by 1.12 eV at most, and only a higher one for 25. It found one for 1 of the 2 that had none.", "In 14 random cases with no spin in the narrower cells, VASP's r²SCAN+rVV10 gave the saddles' heights over their two ends within 0.008 eV of this program's on average (1.0% of their mean size), and 0.04 eV at worst."], "search": "The learned potential PET-MAD relaxed 69 starts, and then 32 changes to the lowest. Another learned potential relaxed the lowest again. DFT relaxed 4 of the proposed structures.", "reaction": "(CH3)3CNH2(g) → (CH3)3CNH2*", "its_energy_eV": {"covered": {"rev-vdW-DF2": -1.25, "r²SCAN+rVV10": -1.45, "optB88-vdW": -1.36, "RPBE": 0.1, "range": "1.55 eV, 149% of their mean size (0.20 eV without RPBE)", "signs": "differ, but only by RPBE's"}, "clean": {"rev-vdW-DF2": -1.44, "r²SCAN+rVV10": -1.67, "optB88-vdW": -1.51, "RPBE": -0.32}}, "rise_from_the_clean_face_eV": {"rev-vdW-DF2": 0.19, "r²SCAN+rVV10": 0.22, "optB88-vdW": 0.15, "RPBE": 0.42, "range": "0.27 eV, 110% of their mean size (0.07 eV without RPBE)", "signs": "agree"}, "in_rev-vdW-DF2": {"bonded": "N to 1 Rh", "bonded_on_the_clean_face": "N to 1 Rh", "bonds_to_the_slab_Å": {"N14–Rh(s)": [2.18]}, "own_bonds_Å": {"C1–C5": 1.53, "C5–C6": 1.54, "C5–C10": 1.53, "C5–N14": 1.5}, "bader_charge_e": 0.13, "bader_charges_e": {"C1": 0.01, "C5": 0.32, "C6": 0.02, "C10": 0.01, "N14": -0.93}, "work_function_eV": {"the_layer_alone": 4.02, "with_it": 3.58}, "wavenumbers_cm-1": "43 46 61 98 130 193 233 278 286 325 355 397 431 525 591 732 864 905 915 925 984 991 1059 1094 1176 1227 1292 1340 1342 1370 1401 1409 1411 1430 1445 1451 1546 2844 2849 2930 2954 2958 2996 2999 3000 3010 3259 3324", "to_the_nearest_spectators_Å": ["H11–H(l) 2.41", "H3–H(l) 2.55", "H2–H(l) 3.18"], "structure_Å": "C1 0.00 0.00 3.16; H2 1.02 0.41 3.18; H3 -0.47 0.33 2.22; H4 -0.56 0.43 4.01; C5 0.01 -1.52 3.25; C6 0.67 -1.97 4.57; H7 1.70 -1.59 4.64; H8 0.10 -1.59 5.43; H9 0.70 -3.07 4.64; C10 -1.40 -2.09 3.16; H11 -1.88 -1.78 2.21; H12 -2.02 -1.72 3.99; H13 -1.40 -3.19 3.18; N14 0.83 -2.07 2.12; H15 0.88 -3.10 2.21; H16 1.80 -1.74 2.22; Rh(s) 0.58 -1.89 -0.03; H(l) -4.02 -0.69 2.38; H(l) -2.74 1.47 2.38; H(l) 3.91 1.48 2.38"}, "notes": ["Some of the clean face's values are from a cell of another width."], "run_times": ["a search for a fragment's layers with the learned potential PET-MAD (160 atoms): 1,438 s on 16 vCPUs (AMD EPYC).", "anneals by molecular dynamics, and relaxations with a learned potential, and not DFT (130 atoms): 100 s on one shared H100.", "relaxations with a learned potential, and not DFT, 2 runs (130 to 146 atoms): 1 to 3 s each on one shared H100.", "rev-vdW-DF2 relaxation of a slab in our DFT code, 8 runs (130 to 146 atoms): 118 to 1,171 s each on 16 vCPUs (AMD EPYC, Intel Xeon).", "rev-vdW-DF2 single point on a slab in our DFT code, with a search for lower electronic states, 3 runs (130 to 146 atoms): 117 to 1,807 s each on 16 vCPUs (AMD EPYC, Intel Xeon).", "a search for a fragment's poses with the learned potential PET-MAD (116 atoms): 995 s on 16 vCPUs (Intel Xeon).", "a search for a fragment's poses among spectators with the learned potential PET-MAD (146 atoms): 829 s on 16 vCPUs (Intel Xeon).", "r²SCAN+rVV10 single point on a slab in our DFT code, with a search for lower electronic states, 2 runs (130 to 146 atoms): 287 to 798 s each on 16 vCPUs (AMD EPYC, Intel Xeon).", "optB88-vdW single point on a slab in our DFT code, with a search for lower electronic states, 2 runs (130 to 146 atoms): 89 to 176 s each on 16 vCPUs (AMD EPYC, Intel Xeon).", "RPBE single point on a slab in our DFT code, with a search for lower electronic states, 2 runs (130 to 146 atoms): 79 to 124 s each on 16 vCPUs (AMD EPYC).", "rev-vdW-DF2 force constants of an adsorbate by finite differences in our DFT code, 3 runs (146 atoms): 1,213 to 2,577 s each on 16 vCPUs (AMD EPYC, Intel Xeon)."]}